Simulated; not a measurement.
{"formula": "ZnNiF4", "space_group": "P-1", "property": "band gap and magnetic moments under pressure", "method": {"name": "r²SCAN+U (U = 2.4 eV on Ni), from cells of slightly less and more volume with the shape and atoms relaxed, at 0 K", "program": "dft", "known_error": "In our tests of r²SCAN on nine mostly stiff crystals without moments, the gap's dE/d ln V was on average 1.0 eV from the measured one and its dE/dP 7 meV per GPa, though a soft crystal's error per GPa can be many times that, and those tests say nothing of a magnet's slopes."}, "notes": ["The remaining notes are on the crystal's structure and ground state.", "In our tests on five chlorides and bromides, the gap in r²SCAN with a U was up to 1.5 eV too narrow. We have tested no fluoride, whose gap may be several eV too narrow.", "r²SCAN+U can choose the wrong magnetic order, or give one to a crystal that really has none."], "caution": "Some of these results are doubtful; see the notes after them.", "values": {"gap_slope_with_pressure_meV_per_GPa": 9.3, "gap_slope_with_log_volume_eV": -0.76, "least_direct_gap_slope_with_log_volume_eV": -0.79, "log_moment_slope_with_log_volume": 0.01, "hydrostatic_bulk_modulus_GPa": 81.3}, "structure": {"cell": {"a": 4.914, "b": 5.459, "c": 5.611, "alpha": 71.86, "beta": 71.67, "gamma": 90.05}, "sites": [["Zn", "2i", 0.2469, 0.682, 0.5204], ["Ni", "1a", 0, 0, 0], ["Ni", "1e", 0.5, 0.5, 0], ["F", "2i", 0.1754, 0.4412, 0.3162], ["F", "2i", 0.1882, 0.9725, 0.2565], ["F", "2i", 0.2881, 0.786, 0.8165], ["F", "2i", 0.331, 0.3274, 0.7678]], "relaxed_in": "r²SCAN+U (U = 2.4 eV on Ni)", "starting_structure": "a calculated one from the Alexandria database"}, "ground_state": {"method": "r²SCAN+U", "program": "dft", "energy_above_hull_meV_per_atom": 93, "band_gap_eV": 4.25, "magnetic_order": "antiferromagnetic"}, "notes_on_the_results": {"notes": ["With 2% less and more volume (steps of 0.02 in ln V), and the shape and atoms relaxed, in the same magnetic order, the pressure changes by +1.74 and −1.51 GPa, which is a bulk modulus of 81.3 GPa. Each 1% of volume changes a by 0.28%, b by 0.51% and c by 0.08%, and the angles too.", "The r²SCAN+U gap changes by +14 meV when squeezed and by −16 meV when stretched, so dE/d ln V is −0.76 eV and dE/dP is 9.3 meV per GPa.", "The least direct gap changes by +14 meV when squeezed and by −17 meV when stretched, so its dE/d ln V is −0.79 eV and its dE/dP is 9.7 meV per GPa.", "The integral of the spin density's size, which is 0.33 μB per atom, changes by −0.01% when squeezed and by +0.01% when stretched, so d ln m/d ln V is 0.01.", "A slope of under 1 eV in the volume is within the method's error, so even its sign is unsure."]}, "run_times": {"this_property": ["r²SCAN+U relaxation in a fixed cell, 11 runs (24 atoms, 144 k-points, spin-polarised): from 31 s to 3.7 min (both of those: 4 steps) on 16 vCPUs, summing to 13 min.", "r²SCAN+U single point with band energies, 3 runs (24 atoms, 144 k-points, bands at 95 k-points, spin-polarised): 22 to 56 s each on 16 vCPUs, summing to 1.7 min.", "Together these used 4.0 vCPU-hours."]}}